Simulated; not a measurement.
{"formula": "Ca5Si2N6", "space_group": "C2/c", "property": "orbital make-up of the electronic states", "method": {"name": "r²SCAN, with Löwdin's projections of the states", "program": "our DFT code", "known_error": "In our tests on 61 crystals, our DFT code and VASP agreed within 0.05 eV on a centre and 1 point on a share nine times in ten, but another choice of orbitals often changes a share by 10 to 60% of itself, and typically moves a centre by 0.1 eV, or by 0.3 for an early metal's d and 0.7 for a metal's p."}, "notes": ["Our DFT code projects the states on free atoms' orbitals, made orthogonal by Löwdin's method, and our own script averages over energy, so counts and shares are approximate.", "A shell's centre is the mean energy of the middle 80% of its filled states, over all its element's atoms, and its marks are the means around their 10% and 90% points. Its count includes its share of the bonds, so a formally empty shell has one too.", "What a shell has below the lowest energy that is counted, as in the 2s bands of N, O and F, is left out, so its count can be short.", "Energies are from the valence-band top, and states are counted down to −12 eV. A shell may have gaps between its marks, so its centre is a mean and needn't be a level. Weight in a distant band can pull a mark far out, and the centre too.", "The shares of the highest filled and the lowest empty state are means over any states that are degenerate with them. Those within 0.3 eV can differ, since a flatter band nearby can outweigh that state.", "The rest of the states lies in shells that aren't named, such as most elements' outer s, or in no orbital, as between the atoms. At the lowest empty state it is so large that the named shells are a poor description. Most metals' empty p shells aren't projected on, so their neighbours' counts and shares take in part of that weight.", "The empty d shell of Ca is projected on for the shares, and not for the counts.", "The d shell of Ca is wide enough to take in part of the neighbours' states, so its weight in the filled states can be too high.", "The remaining notes are on the crystal's structure and ground state.", "The gap in r²SCAN is typically 20 to 30% too narrow, by our tests."], "structure": {"cell": {"a": 9.788, "b": 6.029, "c": 12.696, "beta": 100.24}, "sites": [["Ca", "4e", 0, 0.119, 0.25], ["Ca", "8f", 0.0646, 0.2399, 0.9989], ["Ca", "8f", 0.1534, 0.4142, 0.7163], ["Si", "8f", 0.2233, 0.3699, 0.4241], ["N", "8f", 0.0584, 0.4566, 0.3727], ["N", "8f", 0.151, 0.0419, 0.6478], ["N", "8f", 0.2242, 0.0688, 0.4376]], "relaxed_in": "r²SCAN", "starting_structure": "a calculated one from the Materials Project"}, "values": {"filled_shells": {"Si 3p": {"electrons_per_atom": 1.1, "centre_eV": -3.87, "lower_mark_eV": -4.8, "upper_mark_eV": -2.4}, "N 2p": {"electrons_per_atom": 4.7, "centre_eV": -2.16, "lower_mark_eV": -4.9, "upper_mark_eV": -0.7}}, "shares_within_0.3_eV_of_the_valence_band_top_percent": {"N 2p": 88, "Ca 3d": 9, "the rest": 3}, "shares_within_0.3_eV_of_the_conduction_band_bottom_percent": {"Ca 3d": 60, "N 2p": 6, "Si 3p": 3, "the rest": 31}, "shares_of_the_highest_filled_state_percent": {"N 2p": 92, "Ca 3d": 5, "the rest": 3}, "shares_of_the_lowest_empty_state_percent": {"Ca 3d": 31, "N 2p": 3, "the rest": 66}}, "ground_state": {"method": "r²SCAN", "program": "our DFT code", "energy_above_hull_meV_per_atom": 0, "magnetic_order": "none"}, "run_times": {"this_property": ["Our DFT code, r²SCAN single point with density of states, 2 runs (26 atoms, 75 k-points, 605-point k-mesh for the density of states): 42 to 46 s each on 16 vCPUs (AMD EPYC).", "Of these, the runs added for the analysis of the shells (methods run: r²SCAN) used 11 vCPU-minutes.", "Of these, the runs added for the analysis of the band edges (methods run: r²SCAN) used 12 vCPU-minutes.", "A calculation may also rest on runs that weren't added for it."]}}